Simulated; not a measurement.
{"formula": "Na4NpO5", "space_group": "I4/m", "property": "dielectric response", "method": {"name": "r²SCAN finite displacements for the vibrations and the Born charges, by forces and Berry phases, and HSE06 perturbation theory for the electronic permittivity, at 0 K, in its magnetic order", "program": "dft", "known_error": "In our tests of this method on magnetic insulators in which HSE06 gave a value, most of them with a U, the electronic permittivity was typically 5% from the measured one (12 crystals, whose mean errors reached 10%), and the static one typically 7% (15, many measured at room temperature, whose mean errors reached 21%)."}, "notes": ["Perturbation theory here doesn't take r²SCAN with spin, so the electronic permittivity is HSE06's, on the same structure.", "The indices and the reflectance, at normal incidence, hold well below the gap and above the vibrations, and the polarisability is by Clausius and Mossotti's relation. A single permittivity is a mean over directions, and the single index and the reflectance follow from the mean electronic permittivity. The principal indices are listed lowest first, and the birefringence is their spread.", "Tensors have x along a and y in the plane of a and b, and a Born tensor is that of the atom at its site's listed position, with a row for each direction of the field. An element's sites are numbered in the structure's order.", "The listed frequencies are harmonic, at Γ and transverse, with each degenerate set given once. Stability away from Γ wasn't calculated.", "The values leave out spin–orbit coupling.", "The remaining notes are on the crystal's structure and ground state.", "A partly filled 5f shell has several states in r²SCAN, and a calculation can end in one that is up to 0.1 eV per atom above the lowest, with another gap and another ranking of the magnetic orders.", "The ground state's moments on neptunium are the spins alone, without the orbital moments that spin–orbit coupling brings. The real moments on neptunium, and their order, may be quite different, or they may vanish.", "r²SCAN puts the filled 5f levels of neptunium too high and the empty ones too low, so the real gap may be much wider than r²SCAN's, as it was by 1.5 to 2 eV in our tests of three dioxides.", "With spin–orbit coupling a gap in r²SCAN is usually too narrow, so it needn't be nearer the real one than the gap without.", "r²SCAN can choose the wrong magnetic order, or give one to a crystal that really has none."], "caution": "The crystal's structure or ground state is in some doubt; see the notes after the results.", "structure": {"cell": {"a": 7.466, "c": 4.615}, "sites": [["Na", "8h", 0.1973, 0.4025, 0], ["Np", "2a", 0, 0, 0], ["O", "2b", 0, 0, 0.5], ["O", "8h", 0.0783, 0.7436, 0]], "relaxed_in": "r²SCAN", "starting_structure": "a measured one from the Crystallography Open Database"}, "values": {"static_permittivity": 10.4, "electronic_permittivity": 3.18, "ionic_permittivity": 7.24, "refractive_index": 1.78, "principal_refractive_indices": [1.764, 1.764, 1.822], "birefringence": 0.058, "reflectance_below_the_gap": 0.079, "electronic_polarisability_Å3_per_formula_unit": 12.9, "static_permittivity_tensor": [[9.75, 0, 0], [0, 9.75, 0], [0, 0, 11.8]], "electronic_permittivity_tensor": [[3.11, 0, 0], [0, 3.11, 0], [0, 0, 3.32]], "born_charges_e": [{"site": "Na", "mean": 1.06, "tensor": [[0.96, 0.14, 0], [0.15, 1.24, 0], [0, 0, 0.98]]}, {"site": "Np", "mean": 4.81, "tensor": [[4.68, 0.08, 0], [-0.08, 4.68, 0], [0, 0, 5.07]]}, {"site": "O1", "mean": -2.25, "tensor": [[-0.91, -0.07, 0], [0.07, -0.91, 0], [0, 0, -4.93]]}, {"site": "O2", "mean": -1.7, "tensor": [[-1.2, 0.65, 0], [0.64, -2.89, 0], [0, 0, -1.02]]}], "infrared_active_frequencies_cm-1": [119, 194, 259, 307, 326, 353, 359, 550], "permittivity_that_each_adds": [2.56, 0.08, 0.36, 2.71, 0.06, 0.42, 0.02, 1.03], "other_optical_frequencies_cm-1": [155, 165, 221, 224, 226, 245, 283, 344, 355, 380, 447, 665], "highest_polar_longitudinal_frequency_cm-1": 692}, "ground_state": {"method": "r²SCAN", "program": "dft", "energy_above_hull_meV_per_atom": 0, "magnetic_order": "antiferromagnetic"}, "notes_on_the_results": {"notes": ["Of the 7.24 that the ions add to the mean permittivity, 2.71 comes from the vibration at 307 cm⁻¹ (kinetic energy 87% O and 11% Na), 2.56 from that at 119 cm⁻¹ (86% Na and 12% Np) and 1.03 from that at 550 cm⁻¹ (87% O and 13% Np). The polar vibrations' mean frequency, weighted by what each adds and taken over inverse squares, is 179 cm⁻¹.", "The lowest optical vibration's kinetic energy is 86% Na and 12% Np, and the highest one's 100% O.", "The structure's symmetry forbids piezoelectricity.", "For comparison, the crystal was relaxed again and calculated wholly in PBEsol, with a U of 4 eV on Np. Its volume there is 1.4% larger. Its gap on the k-mesh is then 2.96 eV. That gives a mean electronic permittivity of 3.46 and a static one of 10.7, with the lowest vibration at 110 cm⁻¹. That relaxation, and any run in PBEsol with phonons or Berry phases, count in this record's times, but not in its values.", "The remaining notes are on the crystal's structure and ground state.", "The ground state's band edges weren't searched for again with spin–orbit coupling, so its gap with that may be too wide."]}, "run_times": {"this_property": ["r²SCAN finite-difference Γ-point phonons with their ground state (40 atoms, 3×3×3 k-mesh, spin-polarised): 66 min on 16 vCPUs (AMD EPYC).", "r²SCAN single point with Berry-phase polarisation, 17 runs (40 atoms, 4×4×4 k-mesh, spin-polarised): 2.5 to 6.9 min each on 16 vCPUs (AMD EPYC), summing to 94 min.", "HSE06 single point (40 atoms, 2×2×2 k-mesh, spin-polarised): 4.7 min on 16 vCPUs (AMD EPYC).", "HSE06 DFPT permittivity and Born charges with their ground state (40 atoms, 2×2×2 k-mesh, spin-polarised): 21 min on 32 vCPUs (AMD EPYC).", "PBEsol+U single point, 2 runs (40 atoms, 3×3×3 k-mesh, spin-polarised): 26 to 34 s each on 4 vCPUs (AMD EPYC).", "PBEsol+U single point (40 atoms, 72 k-points, spin-polarised): 21 s on 16 vCPUs (AMD EPYC).", "PBEsol+U search for the lowest filling of the orbitals (40 atoms, 4 k-points, spin-polarised, light settings): 18 s on 4 vCPUs (AMD EPYC).", "PBEsol+U relaxation (40 atoms, 3×3×3 k-mesh, spin-polarised, 5 steps): 51 s on 16 vCPUs (AMD EPYC).", "PBEsol+U single point with band energies, 2 runs (40 atoms, 72 k-points, spin-polarised): 22 s (bands at 8 k-points) and 38 s (bands at 28 k-points) on 16 vCPUs (AMD EPYC).", "PBEsol+U DFPT Γ-point phonons, permittivity and Born charges with their ground state (40 atoms, 3×3×3 k-mesh, spin-polarised): 43 min on 16 vCPUs (AMD EPYC).", "Together these used 67 vCPU-hours."]}}